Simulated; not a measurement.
{"formula": "BaSi2", "space_group": "P4_332", "property": "lattice thermal conductivity", "of": {"temperature_K": 300}, "method": {"name": "the phonons' Boltzmann equation with three-phonon, four-phonon and isotope scattering, and wave-like tunnelling between branches, on forces from r²SCAN", "program": "The DFT code, phono3py 4.13 and FourPhonon 1.3, with our own scripts for the force constants", "known_error": "In our test of r²SCAN near 300 K on 44 crystals that are bonded in three dimensions, it lay typically 13% above single crystals' measured values and 50% above polycrystals', and one in ten was off by a factor of 2."}, "notes": ["The conductivity is a mean over directions, for the perfect lattice as it is at 0 K, whether or not that survives to this temperature.", "The force constants were fitted to the forces in 62 randomly displaced supercells, without the long-range forces of Born charges, for which the crystal's gap in r²SCAN is too narrow.", "The strongest bonds set the cubic forces' share, which says little of a loosely held atom.", "The carriers' medians are weighted by the heat that each mode carries, and that of the free path needn't be the product of the other two. These medians follow whichever modes still carry the heat, so more scattering can raise them.", "Branches are counted from the lowest at each wavevector.", "The phonons' mesh has 729 wavevectors, and a listed mode's share of the heat is that of all its equivalent wavevectors together. The modes nearest Γ also stand for the longer waves that the mesh misses, so their shares, and those of the lowest frequencies, depend on the mesh.", "Tunnelling between branches is in the conductivity, and is left out of the shares of the heat and of the medians.", "Wavevectors q are in the reciprocal axes of the conventional cell.", "The remaining notes are on the crystal's structure and ground state.", "A real form can lie above another if it is made at high pressure or temperature. DFT can also misrank two forms, as r²SCAN puts rutile above anatase, and hcp Co above bcc."], "caution": "The crystal's structure or ground state is in some doubt; see the notes after the results.", "structure": {"cell": {"a": 6.74}, "sites": [["Ba", "4a", 0.125, 0.125, 0.125], ["Si", "8c", 0.4178, 0.4178, 0.4178]], "relaxed_in": "r²SCAN", "starting_structure": "a calculated one from the Materials Project"}, "values": {"conductivity_W_per_m_K": 3.8, "isotopically_pure_conductivity_W_per_m_K": 3.8, "conductivity_in_100_nm_grains_W_per_m_K": 2.3, "frequency_below_which_heat_is_carried_in_100_nm_grains_cm-1": {"50%": 56, "90%": 196}, "percent_of_heat_by_the_lowest_three_branches_in_100_nm_grains": 60, "lattice_thermal_diffusivity_mm2_per_s": 2.5, "isochoric_heat_capacity_MJ_per_m3_K": 1.49, "heat_carriers": {"median_free_path_nm": 53, "median_speed_km_per_s": 2.5, "median_lifetime_ps": 21, "percent_of_heat_capacity_that_carries_half_the_heat": 0.75}, "frequency_below_which_heat_is_carried_cm-1": {"50%": 45, "90%": 184}, "percent_of_heat_by_frequency_cm-1": {"0 to 20": 11, "20 to 40": 36, "40 to 60": 27, "60 to 80": 6, "80 to 100": 3, "100 to 120": 0, "120 to 140": 1, "140 to 160": 2, "160 to 180": 2, "180 to 200": 6, "over 200": 5}, "percent_of_heat_by_branch": {"1": 27, "2": 21, "3": 27, "4": 4, "5": 0, "6": 1, "7 to 36": 20}, "modes_that_carry_the_most_heat": [{"branch": 3, "at": "q = (1/9, 0, 0)", "equivalent_wavevectors": 6, "frequency_cm-1": 26, "speed_km_per_s": 4.5, "lifetime_ps": 100, "percent_of_heat": 11.6}, {"branch": 3, "at": "q = (1/9, 1/9, 0)", "equivalent_wavevectors": 12, "frequency_cm-1": 39, "speed_km_per_s": 4.5, "lifetime_ps": 31, "percent_of_heat": 6.1}, {"branch": 3, "at": "q = (2/9, 1/9, 0)", "equivalent_wavevectors": 24, "frequency_cm-1": 56, "speed_km_per_s": 3.6, "lifetime_ps": 20, "percent_of_heat": 4.0}, {"branch": 1, "at": "q = (1/9, 0, 0)", "equivalent_wavevectors": 6, "frequency_cm-1": 18, "speed_km_per_s": 3.1, "lifetime_ps": 70, "percent_of_heat": 3.8}, {"branch": 2, "at": "q = (1/9, 0, 0)", "equivalent_wavevectors": 6, "frequency_cm-1": 18, "speed_km_per_s": 3.2, "lifetime_ps": 61, "percent_of_heat": 3.5}, {"branch": 1, "at": "q = (1/9, 1/9, 0)", "equivalent_wavevectors": 12, "frequency_cm-1": 19, "speed_km_per_s": 2.4, "lifetime_ps": 62, "percent_of_heat": 3.5}, {"branch": 2, "at": "q = (1/9, 1/9, 0)", "equivalent_wavevectors": 12, "frequency_cm-1": 25, "speed_km_per_s": 2.9, "lifetime_ps": 40, "percent_of_heat": 3.4}, {"branch": 3, "at": "q = (1/9, 1/9, 1/9)", "equivalent_wavevectors": 8, "frequency_cm-1": 47, "speed_km_per_s": 4.2, "lifetime_ps": 31, "percent_of_heat": 3.2}], "heat_capacity_weighted_anharmonic_linewidth_percent_of_frequency": 1.6, "cubic_forces_at_classical_thermal_displacements_percent_of_harmonic": 22, "four_phonon_percent_of_heat_carrying_phonons_scattering": 5, "tunnelling_percent_of_conductivity": 4}, "measured": ["Measured on BaSi2 (Pnma): thermal conductivity 1.55 W/(m K) (293 K, approximate).", "Measured on BaSi2 (Pnma): thermal conductivity 1.6 W/(m K) (polycrystal, 295 K).", "Measured on BaSi2 (Pnma): thermal conductivity 1.55 W/(m K) (293 K)."], "ground_state": {"method": "r²SCAN", "program": "dft", "energy_above_hull_meV_per_atom": 21, "magnetic_order": "none"}, "notes_on_the_results": {"notes": ["The conductivity would be 6% higher without four-phonon scattering, and unchanged in the relaxation-time approximation.", "Our own correction for the longest sound waves, which phono3py's mesh samples poorly, gives 14% of the conductivity.", "The grains' walls are taken to scatter every phonon. The conductivity in grains includes 0.15 W/(m K) of tunnelling, which was calculated again with the walls' scattering added to the modes' widths.", "Tunnelling isn't calculated again for the mean values without four-phonon scattering and with one isotope of each element, but is held at 0.15 W/(m K).", "By the fitted force constants, the lowest optical mode at Γ is 58 cm⁻¹, with 99% of its kinetic energy on Ba; and the lowest mode of the waves that double the cell, at X, is 59 cm⁻¹, moving the atoms mostly across the wavevector, with 93% of its kinetic energy on Ba. A mode can be low because its atoms are heavy, so these shares needn't show which atom is held most loosely.", "A separate calculation of its harmonic spectrum, by frozen waves, found no imaginary mode at its own wavevectors.", "The remaining notes are on the crystal's structure and ground state.", "The crystal lies 21 meV per atom above another structure of this formula, one from the Materials Project in space group Pnma.", "In r²SCAN, a gap as narrow as this crystal's is often half the real one, or less."]}, "run_times": {"this_property": ["Drawing of randomly displaced supercells: 1 s on 4 vCPUs (Intel Xeon).", "r²SCAN single point, 66 runs: from 14 s (36 atoms, 24 k-points) to 69 s (60 atoms, 36 k-points) on 16 vCPUs, summing to 27 min.", "phono3py and FourPhonon, phonon Boltzmann transport with three-phonon scattering and randomly sampled four-phonon processes, after a fit of force constants to given forces (12 atoms, 729 three-phonon q-points): 59 s on 16 vCPUs (Intel Xeon).", "Together these used 7.5 vCPU-hours."]}}